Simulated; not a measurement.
{"fragment": "H", "formula": "H", "covered_by": "H*, 12 in the cell, or 7.6 a nm²", "face": "Rh(111)", "about": "Part of a network of reactions for the thermal atomic layer deposition of Rh on itself. The slab was cut from the crystal at rev-vdW-DF2's lattice (a = 3.811 Å), and is 6.6 Å thick, with its lowest 50% of atoms held. In rev-vdW-DF2's tests of this slab with Cl, CO and an adatom, a finer k-mesh than the energies' moved an energy of adsorption by up to 0.01 eV (0.6%), a wider cell (where the site was the same) by 0.04 eV (2.1%), and more held layers by 0.06 eV (3.0%), where the percentages are of those energies' mean size. The clean slab has no moment in rev-vdW-DF2, but r²SCAN+rVV10 has a magnetic state that is 3 meV an atom lower, which isn't used.", "method": "Plane-wave PAW DFT in our DFT code. rev-vdW-DF2 made the structures and vibrations, from starts that learned potentials proposed, and r²SCAN+rVV10, optB88-vdW and RPBE are single points on those structures. optB88-vdW is close kin to rev-vdW-DF2, so their agreement shows little. RPBE has no dispersion, so it binds large fragments too weakly, to the slab and to each other. A star marks what is adsorbed. Energies are electronic, with no zero-point energy unless they say so. PET-MAD ran with D3 dispersion. The slab is Rh100, with its lowest 50 atoms held, in a cell of 1.57 nm² by 20 Å, with a dipole correction. Its k-mesh is 2×2 shifted for structures and 3×3 for energies, which are extrapolated from a Gaussian smearing of 0.2 eV. Each energy had a search for lower electronic states. rev-vdW-DF2's also tested for a magnet, and the other methods have spin only where it found one. In a bond or a structure the slab's atoms are marked (s) and the layer's (l), and z is from the slab's highest atom under the layer alone. Atoms count as bonded within 1.22 times the sum of their covalent radii plus 0.1 Å, and hollows of different stacking aren't told apart. Wavenumbers are with the slab held still, so by the reduced mass the stretch of a bond to one of its atoms is too low, by up to about half where that atom is much the lighter. The layer is held still too, so the stretch of a heavy atom's bond to one of its light atoms can be several times too low. The layer's copies are spectators, and whatever the equation names is added to them. Every structure has that same count, which stay whole on the slab but are arranged anew, and its energy is taken against the layer alone, as its own search arranged it, which needn't be the lowest way. What is added can squeeze the spectators into the rest of a small cell, which can cost more than on a wide face at this coverage. Only a metal atom that is added, bare or in a complex, may bond to spectators, and not if one of its ligands is their like. Any other bond to one counts as another species, and so as another step. Whether such a layer would form, or last at a process's temperature, isn't tested here.", "the_layer_alone_in_rev-vdW-DF2": {"copies_by_their_bonds": {"H to 3 Rh": 12}}, "known_errors": ["Against 9 binding energies of H, O and small molecules on Ru, Rh and Ir, derived from measurements, the mean absolute error was 0.33 eV (29% of the mean size) in rev-vdW-DF2, 0.49 (43%) in r²SCAN+rVV10, 0.33 (29%) in optB88-vdW and 0.29 (25%) in RPBE. In rev-vdW-DF2, all of them were too strong. RPBE's error is mostly that of NH₃ and two alkanes, which it binds too weakly or not at all. In rev-vdW-DF2, 7 differences between them of over 0.2 eV (0.61 on average) were 25% off, and 100% had the right sign. So rev-vdW-DF2 missed our pass mark (0.2 eV and 25%, with differences under 50% off and 85% right in sign). Trends between faces are barely tested. No measured case had a halogen, a precursor or a large ligand, or was on Mo or a compound.", "That check is of clean faces. Among spectators only two values were checked, water's binding among O on Ru and CO's barrier to burning among O on Rh (with 0.44 of a layer, against the measured 0.5), and the mean absolute error was 0.18 eV (20% of the mean size) in rev-vdW-DF2, 0.33 (37%) in r²SCAN+rVV10, 0.18 (21%) in optB88-vdW and 0.27 (30%) in RPBE. These are too few for a pass.", "A lower arrangement may exist. A fragment that is no step's reactant has seldom had such a start.", "Of 161 random states and tops on covered faces, a search twice as long from another seed found one lower by over 0.1 eV for 29 (18%), by 1.12 eV at most, and only a higher one for 25. It found one for 1 of the 2 that had none.", "In 14 random cases with no spin in the narrower cells, VASP's r²SCAN+rVV10 gave the saddles' heights over their two ends within 0.008 eV of this program's on average (1.0% of their mean size), and 0.04 eV at worst."], "search": "The learned potential PET-MAD relaxed 56 starts, and then 32 changes to the lowest. Another learned potential relaxed the lowest again. DFT relaxed 4 of the proposed structures.", "reaction": "0.5 H2(g) → H*", "its_energy_eV": {"covered": {"rev-vdW-DF2": -0.49, "r²SCAN+rVV10": -0.62, "optB88-vdW": -0.43, "RPBE": -0.34, "range": "0.28 eV, 60% of their mean size (0.19 eV without RPBE)", "signs": "agree"}, "clean": {"rev-vdW-DF2": -0.52, "r²SCAN+rVV10": -0.64, "optB88-vdW": -0.46, "RPBE": -0.37}}, "rise_from_the_clean_face_eV": {"rev-vdW-DF2": 0.03, "r²SCAN+rVV10": 0.02, "optB88-vdW": 0.03, "RPBE": 0.04, "range": "0.02 eV, of values near zero (0.01 eV without RPBE)", "signs": "too near zero to tell"}, "in_rev-vdW-DF2": {"bonded": "H to 3 Rh", "bonded_on_the_clean_face": "H to 3 Rh", "bonds_to_the_slab_Å": {"H1–Rh(s)": [1.84, 1.84, 1.86]}, "bader_charge_e": -0.15, "work_function_eV": {"the_layer_alone": 5.48, "with_it": 5.47}, "wavenumbers_cm-1": "724 799 1128", "to_the_nearest_spectators_Å": ["H1–H(l) 2.69", "H1–H(l) 2.74", "H1–H(l) 2.76"], "structure_Å": "H1 0.00 0.00 0.97; Rh(s) 0.00 -1.56 0.00; Rh(s) -1.34 0.77 -0.01; Rh(s) 1.37 0.81 0.01; H(l) -1.34 2.34 0.95; H(l) 1.40 -2.35 0.96; H(l) 2.76 0.00 0.96"}, "notes": ["Some of the clean face's values are from a cell of another width."], "run_times": ["a search for a fragment's layers with the learned potential PET-MAD (137 atoms): 1,607 s on 16 vCPUs (AMD EPYC).", "anneals by molecular dynamics, and relaxations with a learned potential, and not DFT (112 atoms): 58 s on one shared H100.", "relaxations with a learned potential, and not DFT, 2 runs (112 to 113 atoms): 1 s each on one shared H100.", "rev-vdW-DF2 relaxation of a slab in our DFT code, 8 runs (112 to 113 atoms): 54 to 84 s each on 16 vCPUs (AMD EPYC).", "rev-vdW-DF2 single point on a slab in our DFT code, with a search for lower electronic states, 4 runs (112 to 113 atoms): 39 to 502 s each on 16 vCPUs (AMD EPYC).", "a search for a fragment's poses with the learned potential PET-MAD (101 atoms): 57 s on 16 vCPUs (AMD EPYC).", "a search for a fragment's poses among spectators with the learned potential PET-MAD (113 atoms): 187 s on 16 vCPUs (AMD EPYC).", "r²SCAN+rVV10 single point on a slab in our DFT code, with a search for lower electronic states, 2 runs (112 to 113 atoms): 219 to 260 s each on 16 vCPUs (AMD EPYC).", "optB88-vdW single point on a slab in our DFT code, with a search for lower electronic states, 2 runs (112 to 113 atoms): 61 to 66 s each on 16 vCPUs (AMD EPYC).", "RPBE single point on a slab in our DFT code, with a search for lower electronic states, 2 runs (112 to 113 atoms): 69 s each on 16 vCPUs (AMD EPYC).", "rev-vdW-DF2 force constants of an adsorbate by finite differences in our DFT code (113 atoms): 128 s on 16 vCPUs (AMD EPYC)."]}